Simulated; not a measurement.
{"formula": "Sc2V4Zn3N3", "space_group": "C2/c", "property": "plasma frequency and Fermi velocity", "method": {"name": "r²SCAN", "program": "The DFT code and BoltzTraP2 26.3.1", "known_error": "In our tests on 28 metals, its plasma frequencies missed the measured ones by 13% in the median and were mostly too high, most of all in the magnets Fe and FeSn, at 1.7 and 2.6 times the measured."}, "notes": ["BoltzTraP2 interpolated the bands from 4221 irreducible k-points. The sums over the Fermi surface are at 300 K, without spin–orbit coupling. The plasma frequency is Drude's, unscreened. All electrons are taken to have one mean free path λ, which isn't calculated. Correlations that make electrons heavier are left out."], "structure": {"cell": {"a": 8.988, "b": 5.197, "c": 13.176, "beta": 103.36}, "sites": [["Sc", "8f", 0.0422, 0.0796, 0.8894], ["V", "8f", 0.1082, 0.4132, 0.073], ["V", "8f", 0.2269, 0.4187, 0.4271], ["Zn", "4e", 0, 0.4366, 0.25], ["Zn", "8f", 0.2413, 0.1579, 0.2504], ["N", "4c", 0.25, 0.25, 0], ["N", "8f", 0.0816, 0.2449, 0.5001]], "relaxed_in": "r²SCAN", "starting_structure": "a calculated one from the Open Quantum Materials Database"}, "values": {"plasma_frequency_eV": 1.76, "rms_fermi_velocity_1e5_m_per_s": 1.69, "resistivity_times_mean_free_path_1e-16_ohm_m2": 28.9, "lowest_plasma_frequency_eV": 1.52, "highest_plasma_frequency_eV": 1.93, "resistivity_times_mean_free_path_along_best_axis_1e-16_ohm_m2": 25.1, "resistivity_times_mean_free_path_along_worst_axis_1e-16_ohm_m2": 36.1}, "ground_state": {"method": "r²SCAN", "program": "dft", "energy_above_hull_meV_per_atom": 66, "magnetic_order": "none"}, "notes_on_the_results": {"notes": ["The plasma frequency is 1.93 eV along b, 1.80 at 18° from a and 1.52 at 18° from the normal to the ab plane, with a root mean square of 1.76. On their own k-mesh, these sums have 0.52 states per eV and atom at the Fermi level.", "The resistivity times λ is 25.1 × 10⁻¹⁶ Ω m² along b, 27.6 at 23° from a and 36.1 at 2° from [101], with a harmonic mean of 28.9."]}, "run_times": {"this_property": ["r²SCAN single point with band energies, 11 runs (24 atoms, 160 k-points): from 19 s (bands at 70 k-points) to 5.2 min (bands at 1,407 k-points) on 16 vCPUs, summing to 23 min.", "BoltzTraP2, band interpolation and Boltzmann transport, 4 runs (24 atoms): from 4 s (9 bands, 70 irreducible k-points) to 17 s (10 bands, 1,469 irreducible k-points) on 4 vCPUs (AMD EPYC), summing to 34 s.", "BoltzTraP2, band interpolation and Boltzmann transport (24 atoms, 10 bands, 4,221 irreducible k-points): 42 s on 32 vCPUs (AMD EPYC).", "Together these used 6.5 vCPU-hours."]}}